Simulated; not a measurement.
{"formula": "Ti3Ni2Au3", "space_group": "P-62m", "property": "relaxed structure and formation energy", "method": {"name": "r²SCAN", "program": "our DFT code", "known_error": "On alloys and other crystals with few anions or none in our tests, it missed measured formation enthalpies by 0.05 eV per atom and volumes by 1.5% on average. Its competing phases and elements may have used any of our builds. Put on one zero, their energies agreed within 0.13 meV per atom in nine of ten, but about one magnetic run in fifty ended in another state."}, "notes": ["A learned potential took the relaxation's first steps, and DFT finished it. No distortion of lower symmetry was looked for, except any that an order of spins or orbitals brings, so the crystal may be unstable against one.", "The values with spin–orbit coupling rest on a further run, with no atom moved. All the others leave it out. In our tests on six compounds, our DFT code and VASP differed by 0.01 eV per atom on average in the coupling's effect on the formation energy.", "The hull is built from a list of measured and predicted phases of these elements, in the same method. Most of those were relaxed by a learned potential and then loosely by DFT, which in a few left the potential's cell as it was.", "In our tests the cohesive energies of 22 transition metals missed by 0.4 eV per atom on average, and a compound carries its elements' errors in proportion.", "The states at the Fermi level are averaged over about 0.1 eV.", "The formation energy is relative to ω-Ti (lower in r²SCAN than its usual form), ferromagnetic fcc Ni and fcc Au.", "Our list of phases has no other structure of this formula, so none was compared."], "values": {"formation_energy_eV_per_atom": -0.455, "energy_above_hull_meV_per_atom": 24, "cohesive_energy_eV_per_atom": 4.66, "band_gap_eV": 0.0, "states_at_fermi_level_per_eV_per_atom": 0.65, "unenhanced_sommerfeld_coefficient_mJ_per_K2_per_mol_of_atoms": 1.53, "density_g_per_cm3": 11.64, "volume_Å3_per_atom": 15.2, "magnetic_order": "none", "formation_energy_with_spin_orbit_eV_per_atom": -0.485, "band_gap_with_spin_orbit_eV": 0.0, "states_at_fermi_level_with_spin_orbit_per_eV_per_atom": 0.61, "dimensions_of_bonding": 3, "is_polar": false, "nearest_neighbours_Å": {"Ti–Ni": 2.55, "Ni–Au": 2.61}, "neighbours": {"Ti": "4 Ni at 2.55 Å, 6 Au (2 at 2.77 and 4 at 2.88 Å) and 2 Ti at 3.07 Å", "Ni": "6 Ti at 2.55 Å and 3 Au at 2.61 Å", "Au": "2 Ni at 2.61 Å, 6 Ti (2 at 2.77 and 4 at 2.88 Å) and 4 Au (2 at 2.86 and 2 at 3.07 Å)"}, "shortest_distances_of_other_pairs_Å": {"Ni–Ni": 3.07}, "lowest_mixture_of_other_formulas": [{"formula": "Ti2Ni2Au", "space_group": "P4/mbm", "share_of_atoms": 0.625, "formation_energy_eV_per_atom": -0.473, "structure_is_from": "Alexandria"}, {"formula": "TiAu2", "space_group": "Cmcm", "share_of_atoms": 0.375, "formation_energy_eV_per_atom": -0.489, "structure_is_from": "our own calculations"}], "energy_above_that_mixture_meV_per_atom": 24}, "structure": {"cell": {"a": 6.767, "c": 3.065}, "sites": [["Ti", "3f", 0.4146, 0, 0], ["Ni", "2d", "1/3", "2/3", 0.5], ["Au", "3g", 0.7559, 0, 0.5]], "relaxed_in": "r²SCAN", "before_relaxation": {"source": "a calculated one from the Alexandria database", "space_group": "P-62m", "cell": {"a": 6.823, "c": 3.103}, "sites": [["Ti", "3f", 0.4157, 0, 0], ["Ni", "2d", "1/3", "2/3", 0.5], ["Au", "3g", 0.7562, 0, 0.5]]}}, "notes_on_the_results": {"notes": ["No lower state came from starting with parallel or opposed spins."]}, "run_times": {"relaxation_and_ground_state": ["The learned potential PET-OMat, first guess at the structure, which DFT may not use (8 atoms): 12 s on 4 vCPUs (Intel Xeon).", "Our DFT code, r²SCAN single point, 9 runs: from 11 s (8 atoms, 324 k-points, light settings) to 53 s (16 atoms, 162 k-points, spin-polarised, light settings) on 4 vCPUs (AMD EPYC), summing to 4.3 min.", "Our DFT code, r²SCAN single point, 3 runs (16 atoms, 216 k-points, spin-polarised, light settings): 25 to 34 s each on 16 vCPUs (AMD EPYC), summing to 86 s.", "Our DFT code, r²SCAN relaxation (8 atoms, 432 k-points, 5 steps): 19 s on 4 vCPUs (Intel Xeon).", "Our DFT code, r²SCAN relaxation (8 atoms, 1,024 k-points, 5 steps): 14 s on 16 vCPUs (AMD EPYC).", "Our DFT code, r²SCAN single point with band energies (8 atoms, 468 k-points, bands at 172 k-points): 35 s on 4 vCPUs (AMD EPYC).", "Our DFT code, r²SCAN single point with density of states (8 atoms, 250 k-points, 2,000-point k-mesh for the density of states): 31 s on 4 vCPUs (AMD EPYC).", "Our DFT code, r²SCAN+SOC single point with density of states (8 atoms, 250 k-points, 2,000-point k-mesh for the density of states): 23 s on 16 vCPUs (AMD EPYC).", "Together these used 57 vCPU-minutes."]}}